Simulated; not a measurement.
{"property": "core-level binding energies and their shifts (XPS)", "surface": "bare GaAs(110)", "species": "AsH3 (arsine), adsorbed whole. Its As is bonded to 1 Ga of the surface.", "structure_from": "r²SCAN+rVV10 in our DFT code relaxed it, after a search with a learned potential. It's the lowest structure found in which the adsorbate stays whole, and its reactions, which may lead lower, weren't searched for. In that functional it lies at -0.66 eV from the clean slab and the free adsorbate.", "series": ["Core levels after adsorption of the hydrides of Ge, As, Se and Br on bare GaAs(110), changing the element", "Core levels after adsorption of the hydrides of group 15 on bare GaAs(110), changing the element", "Core levels after adsorption of AsH3 on the bare (110) faces of zinc-blende semiconductors, changing the compound"], "slab": "The slab was cut from the bulk crystal, with 5 atomic layers and a bare, relaxed back. The lowest 2 are held. Here its cell has 30 Ga, 31 As and 3 H in all, on 1.35 nm², which makes 0.74 of the added species per nm².", "definition": "A binding energy is the energy that takes one electron out of that atom's core shell, with the other electrons relaxed and the nuclei held, as in the main line of an X-ray photoelectron spectrum (XPS). It counts from the clean face's vacuum level, with the substrate's own lines held where they are on the clean face, as spectra are aligned in practice. A measured spectrum counts from the sample's Fermi level, and so lies several eV lower, so it's the distances between the lines here, the substrate's included, that compare with one. A shift is this line less the other, so that a positive one is a higher binding energy. Its initial-state part is the change in the depth of the shell's Kohn–Sham level without a hole, and its final-state part is the rest, which is negative where the hole is better screened. Satellites, multiplets and vibrations are left out.", "method": "Plane-wave PAW DFT in VASP 6.6.1, in r²SCAN, HSE06 and PBEsol, all on that one structure, with a cutoff of 450 eV, real-space projectors, Gaussian smearing of 0.05 eV, a shifted 2×2 mesh, and the Coulomb kernel cut off across the vacuum. The PAW files are Ga_d, As_GW and H. Each energy is the difference of two self-consistent total energies, with and without the hole (ΔSCF). The hole is spherical and has no spin, and the rest of the core is frozen. The runs have no spin. The electron leaves the slab. Our own classical correction turns the thin slab, with a hole in every cell, into a thick solid with one hole. It treats the hole as a charge in a layered dielectric (after Komsa and Pasquarello, Phys. Rev. Lett. 110, 095505, 2013), whose permittivity is the slab's own answer to a field in r²SCAN. With a hole the bands' fillings are held, with few or no empty bands, so VASP's warnings of too few bands and of their order are expected. The energy is minimised until a step gains under 3 meV, or for at most 16 steps (twice, if those still gain over 30), in PBEsol from the ground state's orbitals, and then in each other functional from the last one's. That aims at the state which grows out of the ground state, though where the hole pulls an empty level down, electrons can drift into it. HSE06 took one point of that mesh, plus r²SCAN's change from there to the whole mesh. Charges are Bader's, from critic2, and count the hole's own. They're only a rough guide to a shift, since a hole makes its atom's basin swell, and the border between two atoms of one element moves easily. So a species' gain of Bader electrons overstates what the hole draws from the slab, most of all where its atom is bonded to the surface. A bond here is a distance within about 0.4 Å of the sum of two covalent radii.", "scale": "The calculation gives only differences, so each functional is made to match one measured line of each element, which no shift depends on: As 3d5/2 at 41.7 eV from the Fermi level in arsenic (as given by the X-Ray Data Booklet), with HSE06 made to match r²SCAN on AsH3 gas instead; Ga 2p3/2 at 1116.4 eV from the Fermi level in gallium (as given by the X-Ray Data Booklet), with HSE06 made to match r²SCAN on GaMe3 gas instead. ", "known_errors": "Our lab check was on bare and ended faces of Si, Ge, diamond and SiC, small organic molecules on Si and Ge, and bare III–V faces. r²SCAN missed 31 measured shifts between two lines of one element in one sample by 0.12 eV on average, or 25% of their mean size (HSE06 by 0.12 eV and PBEsol by 0.14 eV), and by 0.6 at most, and had the right sign in 24 of the 25 of 0.2 eV or more. It missed 6 distances between lines of unlike elements by 0.17 eV on average, or 0.06% (HSE06 by 0.16 eV and PBEsol by 0.24 eV), and by 0.3 at most. In a change of those from one species or surface to another it missed by 0.23 eV, or 25% of the changes' mean size. That met our own marks. It had no case like this one, with such a species on this sort of substrate, so these values' errors may be larger. The scale of As and Ga is set in a metallic crystal, and carries over to other materials less well. On such scales r²SCAN's binding energies of gases were off from measurements by -0.1 to +0.1 eV for Sn, -1.2 to -0.3 eV for Ti, -1.1 to -0.3 eV for Cr, +0.3 to +0.4 eV for Fe and +0.2 to +0.9 eV for Co (at most 0.3%), and no other element was tested. A distance between such a line and another element's has that error too, and shifts between like compounds should be surer. On the molecules by which we chose the PAW files, r²SCAN's shifts differed on average from those of all-electron PySCF, whose whole core relaxes, by 0.07 eV for As (3%; 3 molecules; 0.03 eV in the final-state part alone) and 0.04 eV for Ga (2%; 4 molecules; 0.29 eV in the final-state part alone). In tests on a few insulators and semiconductors, a line moved by 0.03 eV on average and 0.16 at most with the holes twice as far apart, at the same coverage (21 holes, in PBEsol); by 0.03 eV on average and 0.10 at most with a thicker slab (9 holes, in PBEsol); by 0.01 eV on average and 0.08 at most with a finer k-mesh (15 holes, in PBEsol); by 0.03 eV on average and 0.13 at most with a cutoff of 600 eV and exact projectors (9 holes, in r²SCAN). Between our thin slabs of one compound, the distance of the substrate's own lines from each other varies by up to about 0.4 eV (0.7 in SrTiO₃). No shift of a surface species from a free molecule was checked against measurements, and such a one also has the error of the face's vacuum level. The lines are for this coverage, and include the field of the species in the other cells. In three PBEsol tests outside metals, a quarter of the coverage moved a line by 0.14 to 0.37 eV, or 14 to 27% of the species' change to the vacuum level. A line also depends on its structure: bonds 0.02 Å shorter moved one molecule's Hf 4f by 0.22 eV.", "substrate": {"about": "Its own lines are of a hole on one atom near the clean slab's middle, which is only 4 Å under its outermost atoms, moved by their initial-state shifts to the mean of that element's atoms there.", "binding_energy_eV": {"Ga 2p3/2": {"r²SCAN": 1121.82, "HSE06": 1121.84, "PBEsol": 1121.66}, "As 3d5/2": {"r²SCAN": 45.7, "HSE06": 45.74, "PBEsol": 45.76}}, "electronic_permittivity_in_the_slab's_middle_in_r²SCAN": 12.2, "change_of_the_vacuum_level_from_the_clean_face's_in_r²SCAN_eV": -0.49}, "lines": [{"line": "As 3d5/2", "atom": "As1", "which_is": "As in AsH3, bonded to 3 H, and to Ga of the surface", "atoms_like_it_with_itself": 1, "bond_lengths_ang": {"H": [1.5, 1.5, 1.51], "surface Ga": [2.63]}, "height_over_the_clean_face's_outermost_heavy_atom_ang": 1.7, "binding_energy_eV": {"r²SCAN": 48.15, "HSE06": 48.17, "PBEsol": 47.98}, "shifts": [{"from": "the substrate's own line", "eV": {"r²SCAN": 2.46, "HSE06": 2.43, "PBEsol": 2.22}, "initial-state_part_in_r²SCAN_eV": 1.21, "final-state_part_in_r²SCAN_eV": 1.25}, {"from": "free AsH3's As bonded to 3 H", "eV": {"r²SCAN": -0.79, "HSE06": -0.78, "PBEsol": -0.93}, "initial-state_part_in_r²SCAN_eV": 1.66, "final-state_part_in_r²SCAN_eV": -2.45}], "in_r²SCAN": {"bader_charge_without_and_with_the_hole_e": [0.69, 0.44], "species'_gain_of_bader_electrons_with_the_hole": 0.37, "correction_for_the_hole's_images_already_included_eV": 2.38}}, {"line": "Ga 2p3/2", "atom": "Ga2", "which_is": "surface Ga bonded to 3 As, and to As of the species", "atoms_like_it_with_itself": 1, "bond_lengths_ang": {"As": [2.43, 2.45, 2.45], "species As": [2.63]}, "height_over_the_clean_face's_outermost_heavy_atom_ang": -0.5, "binding_energy_eV": {"r²SCAN": 1121.98, "HSE06": 1122.01, "PBEsol": 1121.83}, "shifts": [{"from": "the substrate's own line", "eV": {"r²SCAN": 0.17, "HSE06": 0.17, "PBEsol": 0.17}, "initial-state_part_in_r²SCAN_eV": -0.04, "final-state_part_in_r²SCAN_eV": 0.21}], "in_r²SCAN": {"bader_charge_without_and_with_the_hole_e": [0.68, 0.6], "correction_for_the_hole's_images_already_included_eV": 2.12}}], "agreement_of_the_functionals": {"shifts_whose_sign_they_agree_on": 3, "shifts_whose_sign_they_disagree_on": 0, "their_mean_span": "0.13 eV, or 12% of the shifts' mean size"}, "clean_face's_top_atoms'_binding_energies_in_r²SCAN_eV": ["As bonded to 3 Ga, 0.0 Å deep: 45.49", "Ga bonded to 3 As, 0.7 Å deep: 1122.11"], "structure": {"about": "In Å, with z along the outward normal. The atoms with lines are numbered, and the rest of the species and the slab's nearest atoms follow.", "cell_ang": [[11.98, 0.0, 0.0], [0.0, 11.295, 0.0], [0.0, 0.0, 22.0]], "atoms": ["As1 0.00 0.00 0.00", "Ga2 0.19 1.38 -2.24", "H 0.45 0.84 1.16", "H -1.37 -0.33 0.51", "H 0.70 -1.28 0.37", "As 0.21 -0.31 -3.99", "As -1.80 2.72 -1.76", "As 2.20 2.69 -1.74", "As 2.22 -2.97 -1.76", "As -1.78 -2.96 -1.77"]}, "run_times": ["the ground state of a slab in VASP, in PBEsol and then r²SCAN, with its answer to a field (64 atoms): 868 s on 16 vCPUs (AMD EPYC).", "the ground state of a slab in VASP, in PBEsol and then r²SCAN and then HSE06 (64 atoms): 1,223 s on 16 vCPUs (AMD EPYC).", "a core hole of a slab in VASP, in PBEsol and then r²SCAN, 2 runs (64 atoms): 362 to 572 s each on 16 vCPUs (AMD EPYC).", "a core hole of a slab in VASP, in PBEsol and then r²SCAN and then HSE06, 2 runs (64 atoms): 728 to 1,043 s each on 16 vCPUs (AMD EPYC)."]}